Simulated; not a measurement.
{"series": "the step the N vacancy + H₂ → 2 H on its cations, in a cell of charge +1, at the N vacancy of Al₀.₂₅Ga₀.₇₅N in a stack of Al₀.₂₅Ga₀.₇₅N on GaN(0001), by its depth at interface 1, the Ga face, (0001), of GaN under Al₀.₂₅Ga₀.₇₅N", "what_changes": "its depth, and with it the local bonds and strain, which differ from site to site", "about": "These values are gathered from the members' own records, and the series may have further members that aren't given here. A pair of members is compared in the methods that have both. The methods disagree on it if two put it in opposite orders, each by more than any stated margin, and it's otherwise too close to tell if one is within that margin. Signs are counted likewise. A percentage is null where the mean size is within the margin. Agreement between methods doesn't show that they're right.", "quantities": [{"quantity": "the barrier from the start, in eV", "methods_and_checks": ["Plane-wave PAW DFT, with waves that fade out about a cutoff of 510 eV and end at 561, the one k-point (¼, ¼, ¼) and 0.01 eV of Gaussian smearing. A learned potential proposed each route, and r²SCAN and HSE06 each relaxed its ends and its elastic band, unless a member's note says otherwise. The other hybrids are single points on HSE06's path, and the other functionals on r²SCAN's. Each member has its own lowest route, so the partner atoms can differ, as well as what the series changes. A route has a start and an end. Each is this route's own local minimum, with the reactants or the products side by side, and their lowest form can lie well under it. Against 10 measured activation energies of H₂'s reaction with dangling bonds and of the H's loss, with zero-point terms, HSE06 was 0.35 eV off on average (16% of their size). That missed our marks, but beat predicting no change between like cases. The others' mean misses were: HISS 0.36 eV (17%), r²SCAN 0.39 eV (18%). At the Si and Ge of a channel, its barriers counted from H₂ in the gas were on average 0.33 eV too low (21%), and its energies to free an H atom 0.48 eV too high (18%). Some of the measured barriers count from H₂ dissolved in the oxide, which could move that first error by 0.1 eV (6%) either way. Those are all in Si, SiGe, SiC or SiO₂, and no other material's, passivant's or step's energy was checked."], "members": [{"member": "at a depth of 1.0 Å (N161, which was bonded to four Ga)", "HSE06": 0.18, "HISS": 0.18, "r²SCAN": 0.12}, {"member": "at a depth of 3.5 Å (N193, which was bonded to three Ga and one Al)", "note": "In HSE06 and r²SCAN the start's H₂ is stretched, so it is bound to the site and not free.", "HSE06": 0.18, "HISS": 0.19, "r²SCAN": 0.14}, {"member": "at a depth of 6.0 Å (N225, which was bonded to three Ga and one Al)", "note": "In HSE06 and r²SCAN the start's H₂ is stretched, so it is bound to the site and not free.", "HSE06": 0.19, "HISS": 0.2, "r²SCAN": 0.14}], "agreement": {"margin": 0.05, "all methods": {"on_each_member's_sign": {"agree": 3, "disagree": 0}, "on_each_pair's_order": {"agree": 0, "disagree": 0, "too_close_to_tell": 3}}, "HISS against HSE06": {"on_each_member's_sign": {"agree": 3, "disagree": 0}, "on_each_pair's_order": {"agree": 0, "disagree": 0, "too_close_to_tell": 3}, "mean_difference": 0.00667, "mean_absolute_difference_as_percent_of_the_mean_size": 3.6, "mean_absolute_difference_in_changes_between_members_as_percent_of_their_mean_size": null}, "r²SCAN against HSE06": {"on_each_member's_sign": {"agree": 3, "disagree": 0}, "on_each_pair's_order": {"agree": 0, "disagree": 0, "too_close_to_tell": 3}, "mean_difference": -0.05, "mean_absolute_difference_as_percent_of_the_mean_size": 27.3, "mean_absolute_difference_in_changes_between_members_as_percent_of_their_mean_size": null}}}, {"quantity": "the reverse barrier, in eV", "methods_and_checks": ["Plane-wave PAW DFT, with waves that fade out about a cutoff of 510 eV and end at 561, the one k-point (¼, ¼, ¼) and 0.01 eV of Gaussian smearing. A learned potential proposed each route, and r²SCAN and HSE06 each relaxed its ends and its elastic band, unless a member's note says otherwise. The other hybrids are single points on HSE06's path, and the other functionals on r²SCAN's. Each member has its own lowest route, so the partner atoms can differ, as well as what the series changes. A route has a start and an end. Each is this route's own local minimum, with the reactants or the products side by side, and their lowest form can lie well under it. Against 10 measured activation energies of H₂'s reaction with dangling bonds and of the H's loss, with zero-point terms, HSE06 was 0.35 eV off on average (16% of their size). That missed our marks, but beat predicting no change between like cases. The others' mean misses were: HISS 0.36 eV (17%), r²SCAN 0.39 eV (18%). At the Si and Ge of a channel, its barriers counted from H₂ in the gas were on average 0.33 eV too low (21%), and its energies to free an H atom 0.48 eV too high (18%). Some of the measured barriers count from H₂ dissolved in the oxide, which could move that first error by 0.1 eV (6%) either way. Those are all in Si, SiGe, SiC or SiO₂, and no other material's, passivant's or step's energy was checked."], "members": [{"member": "at a depth of 1.0 Å (N161, which was bonded to four Ga)", "HSE06": 1.94, "HISS": 2.18, "r²SCAN": 1.95}, {"member": "at a depth of 3.5 Å (N193, which was bonded to three Ga and one Al)", "note": "In HSE06 and r²SCAN the start's H₂ is stretched, so it is bound to the site and not free.", "HSE06": 1.83, "HISS": 2.06, "r²SCAN": 1.84}, {"member": "at a depth of 6.0 Å (N225, which was bonded to three Ga and one Al)", "note": "In HSE06 and r²SCAN the start's H₂ is stretched, so it is bound to the site and not free.", "HSE06": 1.84, "HISS": 2.08, "r²SCAN": 1.85}], "agreement": {"margin": 0.05, "all methods": {"on_each_member's_sign": {"agree": 3, "disagree": 0}, "on_each_pair's_order": {"agree": 2, "disagree": 0, "too_close_to_tell": 1}}, "HISS against HSE06": {"on_each_member's_sign": {"agree": 3, "disagree": 0}, "on_each_pair's_order": {"agree": 2, "disagree": 0, "too_close_to_tell": 1}, "mean_difference": 0.237, "mean_absolute_difference_as_percent_of_the_mean_size": 12.7, "mean_absolute_difference_in_changes_between_members_as_percent_of_their_mean_size": 9.1}, "r²SCAN against HSE06": {"on_each_member's_sign": {"agree": 3, "disagree": 0}, "on_each_pair's_order": {"agree": 2, "disagree": 0, "too_close_to_tell": 1}, "mean_difference": 0.01, "mean_absolute_difference_as_percent_of_the_mean_size": 0.5, "mean_absolute_difference_in_changes_between_members_as_percent_of_their_mean_size": 0.0}}}, {"quantity": "the reaction energy, in eV", "methods_and_checks": ["Plane-wave PAW DFT, with waves that fade out about a cutoff of 510 eV and end at 561, the one k-point (¼, ¼, ¼) and 0.01 eV of Gaussian smearing. A learned potential proposed each route, and r²SCAN and HSE06 each relaxed its ends and its elastic band, unless a member's note says otherwise. The other hybrids are single points on HSE06's path, and the other functionals on r²SCAN's. Each member has its own lowest route, so the partner atoms can differ, as well as what the series changes. A route has a start and an end. Each is this route's own local minimum, with the reactants or the products side by side, and their lowest form can lie well under it. Against 10 measured activation energies of H₂'s reaction with dangling bonds and of the H's loss, with zero-point terms, HSE06 was 0.35 eV off on average (16% of their size). That missed our marks, but beat predicting no change between like cases. The others' mean misses were: HISS 0.36 eV (17%), r²SCAN 0.39 eV (18%). At the Si and Ge of a channel, its barriers counted from H₂ in the gas were on average 0.33 eV too low (21%), and its energies to free an H atom 0.48 eV too high (18%). Some of the measured barriers count from H₂ dissolved in the oxide, which could move that first error by 0.1 eV (6%) either way. Those are all in Si, SiGe, SiC or SiO₂, and no other material's, passivant's or step's energy was checked."], "members": [{"member": "at a depth of 1.0 Å (N161, which was bonded to four Ga)", "HSE06": -1.77, "HISS": -2.0, "r²SCAN": -1.83}, {"member": "at a depth of 3.5 Å (N193, which was bonded to three Ga and one Al)", "note": "In HSE06 and r²SCAN the start's H₂ is stretched, so it is bound to the site and not free.", "HSE06": -1.65, "HISS": -1.87, "r²SCAN": -1.7}, {"member": "at a depth of 6.0 Å (N225, which was bonded to three Ga and one Al)", "note": "In HSE06 and r²SCAN the start's H₂ is stretched, so it is bound to the site and not free.", "HSE06": -1.66, "HISS": -1.88, "r²SCAN": -1.71}], "agreement": {"margin": 0.05, "all methods": {"on_each_member's_sign": {"agree": 3, "disagree": 0}, "on_each_pair's_order": {"agree": 2, "disagree": 0, "too_close_to_tell": 1}}, "HISS against HSE06": {"on_each_member's_sign": {"agree": 3, "disagree": 0}, "on_each_pair's_order": {"agree": 2, "disagree": 0, "too_close_to_tell": 1}, "mean_difference": -0.223, "mean_absolute_difference_as_percent_of_the_mean_size": 13.2, "mean_absolute_difference_in_changes_between_members_as_percent_of_their_mean_size": 8.3}, "r²SCAN against HSE06": {"on_each_member's_sign": {"agree": 3, "disagree": 0}, "on_each_pair's_order": {"agree": 2, "disagree": 0, "too_close_to_tell": 1}, "mean_difference": -0.0533, "mean_absolute_difference_as_percent_of_the_mean_size": 3.1, "mean_absolute_difference_in_changes_between_members_as_percent_of_their_mean_size": 8.3}}}]}